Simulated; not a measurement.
{"material": "amorphous SiO₂/largely crystalline HfO₂ with an oxide layer of 75% Ca and 25% P", "family": "dipole layers between amorphous silica and largely crystalline hafnia", "design": {"dopant": "P", "codopant": "Ca", "share": 75}, "added_cations_1e14_per_cm2": {"Ca": 5.44, "P": 1.81}, "method": "Learned potentials made this structure. NEP89 quenched the two films, and PET-MAD relaxed them, and then, with every mass set to 25 u, melted the middle of the stack at 5000 K, held it at 3200 K for 4.5 ps, cooled it to 1400 K in 9 ps and then to 100 K, and relaxed it. r²SCAN at 500 eV (PAW, Γ point, dipole correction) then relaxed it for up to 12 steps, towards 0.12 eV/Å. Atoms tagged 0 stayed where the potentials put them, and those tagged 2 moved as one body. The undoped stacks' and crystalline oxides' values were calculated beforehand in the DFT code, with the same PAW files. A threshold shift is the vacuum step of a blank, which is the same stack with a layer of HfO₂, less this stack's. In trials with P alone, no chain of bonds joined the silica to the hafnia in 3 of 16 cells. The shift of such a cell is that of two separate faces with the oxide between them, and not of a bonded gate stack.", "check_against_measurements": "This method missed its check: for six elements, differences between mean shifts were 0.32 V off, where 0.25 was allowed and predicting no change gives 0.44. That supports a large change's direction, and not its size. The other quantities are unchecked. No measured shift was compared for Ca. No measured shift was compared for P.", "limits": "There is no silicon channel, gate metal or fixed charge, and the layer was put at the interface by hand. The potentials have no explicit long-range electrostatics. PET-MAD's energies favour large dipoles more than r²SCAN's do, so it probably exaggerates differences between layers. The slab's free faces can set its gap. The melt's height is fixed by an assumed volume for each oxide, which the added thickness mostly repeats.", "note": "This is one small glass. Its step scatters from glass to glass by 0.6 to 1.2 V, depending on the layer, so only the mean of many is a prediction. A state's shares are as the DFT code divides it among the atoms, and another division would give other shares.", "zero_of_the_shifts": "The blank only adds HfO₂ to HfO₂, which should shift nothing, yet its vacuum step lies 0.26 ± 0.05 V from that of the stack with no layer, for an unknown cause. So the zero of these shifts is unsure by about that much, and those from the blank were mostly more negative than the measured ones.", "threshold_shift_of_all_cells_V": {"mean": -0.69, "standard_error": 0.088, "cells": 128, "mean_from_the_stack_with_no_layer": -0.425}, "r2SCAN": {"vacuum_step_hafnia_less_silica_eV": 0.112, "slab_gap_eV": 3.994, "highest_filled_state_shares": {"O": 0.93, "Si": 0.0, "Hf": 0.05, "Ca": 0.01, "P": 0.0}, "lowest_empty_state_shares": {"O": 0.68, "Si": 0.21, "Hf": 0.02, "Ca": 0.08, "P": 0.0}, "threshold_shift_V": -1.341, "largest_force_left_eV_per_angstrom": 0.192, "dopants": {"Ca": {"effective_coordination_number": 4.16, "oxygen_bond_angstrom": 2.315, "share_of_its_oxygens_on_Si": 0.26, "share_of_its_oxygens_on_Hf": 0.67}, "P": {"effective_coordination_number": 3.94, "oxygen_bond_angstrom": 1.538, "share_of_its_oxygens_on_Si": 0.12, "share_of_its_oxygens_on_Hf": 0.62}}, "Si_O_Si_bridges": 46, "oxygens_on_one_Si": 4, "O_O_bonds": 0}, "structure_from_the_learned_potentials": {"cell_angstrom": [10.5, 10.5, 29.0], "elements": "O Si O O Si Si O O O O O Si O Si O Si O O Si O O O O Si Si O Si O Si O Si O O O Si Si O O Si O O O Si O Si O Si Si Si O O O Si Si O O O Si O O O O O O O Si O O O O O O O O O Hf Hf O O O O O O O O Hf O O O O O O O Hf O O O O O O Hf Hf O O O O Hf O Hf Hf O O O Hf Hf O O O O Hf O O O Hf O Hf O O O Hf Hf Hf O Hf O Hf O Hf Hf Hf Hf O O Hf Ca Ca Ca O Ca P O O O O O O O O Ca O Ca O P", "tags": "1000001100100110001011011011110010101011100100010011000011100010000010102122111222221221122212122111122111111221111212211121222222222211112211111111111111111111111", "positions_angstrom": [[8.298, 9.521, 9.627], [5.124, 1.172, 6.244], [5.323, 3.706, 8.582], [8.865, 1.651, 5.947], [7.66, 2.62, 6.466], [10.136, 1.412, 6.917], [7.507, 1.275, 12.39], [3.662, 0.448, 10.39], [8.237, 4.099, 6.214], [4.528, 6.225, 8.588], [0.374, 8.254, 12.371], [8.641, 9.618, 8.074], [7.549, 8.554, 5.222], [3.34, 0.932, 11.906], [2.729, 2.399, 11.854], [0.167, 6.698, 8.608], [8.772, 8.165, 7.372], [3.753, 8.69, 9.049], [2.836, 9.957, 9.411], [9.89, 0.076, 7.796], [9.166, 4.244, 10.042], [4.848, 1.082, 12.589], [0.75, 8.021, 7.812], [9.704, 7.431, 11.548], [1.892, 8.856, 11.886], [2.434, 0.303, 8.108], [7.237, 8.782, 10.586], [8.224, 8.098, 11.664], [2.275, 3.757, 11.057], [3.457, 4.405, 10.079], [5.025, 7.752, 8.633], [9.002, 6.321, 5.404], [6.114, 1.812, 10.306], [10.246, 2.674, 7.946], [8.923, 2.04, 12.229], [6.013, 2.256, 8.779], [9.786, 1.514, 13.538], [3.163, 4.462, 7.185], [10.109, 2.98, 9.624], [1.982, 4.841, 12.145], [6.234, 9.808, 11.297], [3.552, 1.296, 5.864], [1.809, 5.321, 6.883], [2.39, 10.294, 12.618], [9.44, 5.14, 6.432], [1.423, 5.681, 8.436], [2.34, 0.419, 6.498], [8.462, 4.818, 11.447], [8.935, 7.883, 5.764], [7.305, 10.165, 7.35], [1.645, 9.343, 10.332], [8.653, 3.592, 12.515], [4.047, 4.688, 8.577], [1.264, 8.144, 6.263], [5.156, 1.198, 7.882], [0.493, 4.634, 6.162], [6.183, 7.787, 9.806], [6.16, 0.883, 11.624], [9.596, 1.822, 10.743], [9.471, 5.82, 7.91], [0.996, 1.225, 6.092], [10.416, 8.448, 5.359], [6.979, 5.316, 11.284], [2.024, 6.709, 6.016], [6.22, 2.295, 5.754], [6.49, 9.203, 6.301], [7.465, 2.416, 8.07], [5.609, 8.139, 7.157], [10.193, 7.242, 10.025], [2.268, 9.375, 5.976], [1.137, 3.275, 10.017], [5.518, 10.246, 5.567], [4.394, 4.94, 23.728], [6.31, 4.966, 20.226], [6.879, 10.188, 21.96], [8.354, 3.189, 23.347], [7.215, 6.74, 19.888], [8.428, 8.426, 19.734], [8.903, 8.22, 16.832], [1.629, 3.186, 21.961], [4.396, 8.438, 23.724], [6.876, 3.19, 21.964], [9.601, 3.197, 21.76], [4.397, 1.438, 23.725], [3.264, 6.558, 18.09], [5.764, 4.94, 22.254], [4.354, 10.191, 21.767], [6.499, 3.4, 17.742], [3.238, 8.382, 19.938], [1.629, 6.685, 21.963], [1.954, 1.434, 23.775], [9.649, 1.441, 23.713], [6.315, 1.453, 20.01], [0.515, 4.936, 22.246], [5.892, 8.398, 20.163], [7.208, 8.44, 23.776], [1.954, 4.933, 23.776], [8.743, 0.309, 18.524], [0.782, 8.511, 20.11], [1.285, 4.894, 20.055], [9.89, 8.705, 18.372], [0.518, 8.435, 22.244], [4.35, 6.691, 21.769], [8.564, 5.224, 16.176], [6.196, 6.868, 18.143], [0.386, 6.842, 18.25], [4.945, 2.295, 18.682], [5.348, 5.311, 15.922], [1.928, 6.799, 19.604], [0.519, 1.435, 22.243], [7.209, 1.438, 23.774], [3.313, 1.455, 19.677], [0.067, 0.49, 15.702], [7.16, 10.084, 19.582], [1.886, 2.971, 19.52], [1.954, 8.437, 23.775], [0.789, 10.186, 18.07], [6.878, 6.688, 21.965], [1.631, 10.186, 21.958], [3.049, 4.685, 16.644], [4.837, 1.401, 17.01], [8.413, 5.524, 18.783], [9.647, 4.941, 23.72], [10.21, 1.478, 17.674], [9.649, 8.437, 23.715], [8.355, 6.687, 23.348], [4.349, 3.194, 21.77], [9.602, 6.69, 21.759], [7.207, 4.938, 23.778], [3.1, 3.185, 23.354], [8.355, 10.187, 23.345], [5.766, 1.438, 22.253], [9.605, 10.189, 21.759], [3.101, 10.185, 23.351], [6.126, 9.657, 18.003], [10.05, 5.124, 17.462], [0.744, 1.393, 20.086], [6.962, 5.243, 17.273], [3.101, 6.685, 23.354], [5.767, 8.439, 22.253], [2.208, 10.152, 19.571], [9.884, 3.346, 18.469], [8.055, 0.331, 14.966], [4.549, 8.257, 18.361], [7.995, 3.366, 19.883], [2.738, 0.91, 16.34], [1.536, 6.228, 13.61], [3.533, 3.189, 15.527], [5.679, 2.694, 15.492], [4.784, 6.594, 15.113], [5.077, 7.856, 15.931], [2.894, 7.67, 12.204], [1.143, 4.914, 16.284], [3.568, 3.816, 18.483], [1.578, 2.298, 17.635], [9.525, 5.94, 12.144], [3.322, 9.772, 17.876], [5.373, 6.59, 13.734], [4.918, 6.152, 11.598], [3.267, 6.253, 15.144], [7.124, 9.105, 16.069], [9.121, 2.342, 15.979], [9.336, 1.136, 15.022]]}, "structure_after_r2SCAN": {"cell_angstrom": [10.5, 10.5, 29.0], "elements": "O Si O O Si Si O O O O O Si O Si O Si O O Si O O O O Si Si O Si O Si O Si O O O Si Si O O Si O O O Si O Si O Si Si Si O O O Si Si O O O Si O O O O O O O Si O O O O O O O O O Hf Hf O O O O O O O O Hf O O O O O O O Hf O O O O O O Hf Hf O O O O Hf O Hf Hf O O O Hf Hf O O O O Hf O O O Hf O Hf O O O Hf Hf Hf O Hf O Hf O Hf Hf Hf Hf O O Hf Ca Ca Ca O Ca P O O O O O O O O Ca O Ca O P", "tags": "1000001100100110001011011011110010101011100100010011000011100010000010102122111222221221122212122111122111111221111212211121222222222211112211111111111111111111111", "positions_angstrom": [[8.309, 9.501, 9.621], [5.124, 1.172, 6.244], [5.323, 3.706, 8.582], [8.865, 1.651, 5.947], [7.66, 2.62, 6.466], [10.136, 1.412, 6.917], [7.482, 1.364, 12.449], [3.694, 0.466, 10.373], [8.237, 4.099, 6.214], [4.528, 6.225, 8.588], [0.424, 8.251, 12.354], [8.641, 9.618, 8.074], [7.549, 8.554, 5.222], [3.388, 0.926, 11.904], [2.825, 2.411, 11.87], [0.167, 6.698, 8.608], [8.772, 8.165, 7.372], [3.753, 8.69, 9.049], [2.849, 9.969, 9.419], [9.89, 0.076, 7.796], [9.357, 4.293, 10.042], [4.907, 1.029, 12.575], [0.75, 8.021, 7.812], [9.756, 7.412, 11.567], [1.944, 8.817, 11.874], [2.434, 0.303, 8.108], [7.276, 8.737, 10.59], [8.264, 8.06, 11.65], [2.25, 3.697, 11.032], [3.433, 4.386, 10.058], [5.025, 7.752, 8.633], [9.002, 6.321, 5.404], [6.146, 1.792, 10.294], [10.246, 2.674, 7.946], [8.972, 1.973, 12.075], [6.013, 2.256, 8.779], [10.042, 1.247, 13.059], [3.163, 4.462, 7.185], [10.146, 2.953, 9.587], [1.773, 4.801, 12.013], [6.311, 9.797, 11.297], [3.552, 1.296, 5.864], [1.809, 5.321, 6.883], [2.503, 10.248, 12.629], [9.44, 5.14, 6.432], [1.423, 5.681, 8.436], [2.34, 0.419, 6.498], [8.575, 4.778, 11.437], [8.935, 7.883, 5.764], [7.305, 10.165, 7.35], [1.661, 9.381, 10.345], [8.826, 3.52, 12.462], [4.047, 4.688, 8.577], [1.264, 8.144, 6.263], [5.156, 1.198, 7.882], [0.493, 4.634, 6.162], [6.196, 7.776, 9.79], [6.203, 0.859, 11.601], [9.432, 1.774, 10.52], [9.471, 5.82, 7.91], [0.996, 1.225, 6.092], [10.416, 8.448, 5.359], [7.068, 5.164, 11.203], [2.024, 6.709, 6.016], [6.22, 2.295, 5.754], [6.49, 9.203, 6.301], [7.465, 2.416, 8.07], [5.609, 8.139, 7.157], [10.212, 7.233, 10.026], [2.268, 9.375, 5.976], [1.2, 3.037, 9.989], [5.518, 10.246, 5.567], [4.864, 4.418, 22.973], [6.795, 4.449, 19.463], [7.349, 9.666, 21.205], [8.824, 2.667, 22.592], [7.744, 6.205, 19.148], [8.956, 7.856, 18.982], [9.565, 7.656, 16.047], [2.099, 2.663, 21.206], [4.866, 7.915, 22.97], [7.346, 2.668, 21.21], [10.071, 2.675, 21.005], [4.867, 0.916, 22.97], [3.84, 6.06, 17.409], [6.234, 4.418, 21.5], [4.824, 9.669, 21.013], [6.89, 2.945, 16.903], [3.749, 7.869, 19.266], [2.099, 6.163, 21.209], [2.424, 0.911, 23.02], [10.119, 0.919, 22.958], [6.829, 0.947, 19.221], [0.985, 4.414, 21.492], [6.422, 7.875, 19.431], [7.678, 7.918, 23.021], [2.424, 4.411, 23.022], [9.344, -0.3, 17.89], [1.289, 8.001, 19.383], [1.801, 4.379, 19.276], [10.436, 8.181, 17.655], [0.988, 7.913, 21.489], [4.82, 6.169, 21.014], [9.188, 4.619, 15.48], [6.815, 6.413, 17.367], [0.944, 6.33, 17.552], [5.423, 1.726, 17.851], [5.964, 5.21, 15.151], [2.469, 6.296, 18.91], [0.989, 0.913, 21.489], [7.679, 0.916, 23.02], [3.833, 0.962, 18.97], [0.631, 0.062, 15.002], [7.72, 9.56, 18.904], [2.415, 2.455, 18.756], [2.424, 7.915, 23.02], [1.381, 9.623, 17.305], [7.348, 6.166, 21.21], [2.101, 9.664, 21.204], [3.647, 4.328, 15.961], [5.235, 0.874, 16.169], [8.925, 4.961, 18.047], [10.117, 4.419, 22.966], [10.756, 0.912, 17.058], [10.119, 7.915, 22.961], [8.825, 6.165, 22.593], [4.819, 2.672, 21.015], [10.072, 6.168, 21.004], [7.677, 4.416, 23.023], [3.57, 2.662, 22.599], [8.825, 9.665, 22.59], [6.236, 0.916, 21.498], [10.075, 9.667, 21.004], [3.571, 9.663, 22.596], [6.712, 9.2, 17.313], [10.612, 4.585, 16.84], [1.246, 0.85, 19.304], [7.517, 4.751, 16.477], [3.571, 6.163, 22.599], [6.237, 7.917, 21.498], [2.738, 9.643, 18.906], [10.447, 2.797, 17.792], [8.736, -0.55, 14.167], [5.11, 7.788, 17.698], [8.447, 2.835, 19.138], [3.138, 0.167, 15.639], [1.59, 6.072, 13.668], [4.239, 3.021, 14.744], [6.188, 2.102, 14.682], [5.234, 6.484, 14.561], [5.341, 7.664, 15.525], [2.943, 7.622, 12.111], [1.711, 4.526, 15.607], [4.074, 3.285, 17.727], [2.111, 1.741, 16.879], [9.545, 5.934, 12.166], [3.9, 9.322, 17.277], [5.864, 6.89, 13.256], [4.988, 6.032, 11.446], [3.781, 5.971, 14.448], [7.658, 8.445, 15.412], [9.3, 1.507, 15.521], [9.769, 0.5, 14.446]]}, "run_times": ["melt and quench of 2 cells with the learned potential PET-MAD, 64 runs (163 atoms): 2,156 to 5,299 s each on 4 vCPUs (AMD EPYC, Intel Xeon).", "r²SCAN relaxation, 128 runs (163 atoms): 114 to 1,486 s each on 16 vCPUs (AMD EPYC, Intel Xeon).", "HSE06 single point, 4 runs (163 atoms): 415 to 686 s each on 16 vCPUs (AMD EPYC, Intel Xeon)."]}